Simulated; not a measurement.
{"formula": "Sc2CoNi3", "space_group": "R-3m", "property": "relaxed structure and formation energy", "method": {"name": "r²SCAN", "program": "dft", "known_error": "On magnetic metals in our tests, it missed measured formation enthalpies by 0.08 eV per atom and volumes by 2% on average. Its competing phases and elements may have used any of our builds. Put on one zero, their energies agreed within 0.13 meV per atom in nine of ten, but about one magnetic run in fifty ended in another state."}, "notes": ["A learned potential took the relaxation's first steps, and DFT finished it. No distortion of lower symmetry was looked for, except any that an order of spins or orbitals brings, so the crystal may be unstable against one.", "The hull is built from a list of measured and predicted phases of these elements, in the same method. Most of those were relaxed by a learned potential and then loosely by DFT, which in a few left the potential's cell as it was.", "In our tests the cohesive energies of 22 transition metals missed by 0.4 eV per atom on average, and a compound carries its elements' errors in proportion.", "The states at the Fermi level are averaged over about 0.1 eV.", "The formation energy is relative to hcp Sc (ferromagnetic in r²SCAN, unlike the real metal; the moments lower that metal by about 40 meV per Sc atom), ferromagnetic fcc Co (lower in r²SCAN than its usual form) and ferromagnetic fcc Ni.", "Our list of phases has no other structure of this formula, so none was compared.", "r²SCAN puts the magnetic metals Cr, Fe and Co too low in energy beside many of their compounds, so one that has been made can seem unstable, most of all where that element is among its competing phases. In our tests, the formation energies of CoSb, Co₂P, Zr₂Co, HfCo₂, FeGe, FeSi and Cr₃Si lay about 0.1 to 0.2 eV per atom above measured ones, but those of Pt's alloys with Cr or Fe (CrPt₃, FePt, FePt₃ and Fe₃Pt) lay about as far below.", "r²SCAN can give a metal moments that are too large, or that the real one lacks, and can choose the wrong order."], "structure": {"cell": {"a": 4.867, "c": 11.837}, "sites": [["Sc", "6c", 0, 0, 0.3747], ["Co", "3a", 0, 0, 0], ["Ni", "9d", 0.5, 0, 0.5]], "relaxed_in": "r²SCAN", "before_relaxation": {"source": "a calculated one from the Alexandria database", "space_group": "R-3m", "cell": {"a": 4.863, "c": 12.018}, "sites": [["Sc", "6c", 0, 0, 0.3743], ["Co", "3a", 0, 0, 0], ["Ni", "9d", 0.5, 0, 0.5]]}}, "values": {"formation_energy_eV_per_atom": -0.394, "energy_above_hull_meV_per_atom": 44, "cohesive_energy_eV_per_atom": 4.85, "band_gap_eV": 0.0, "states_at_fermi_level_per_eV_per_atom": 0.6, "unenhanced_sommerfeld_coefficient_mJ_per_K2_per_mol_of_atoms": 1.42, "density_g_per_cm3": 6.67, "volume_Å3_per_atom": 13.49, "magnetic_order": "ferromagnetic", "kind_of_order_is_decided_in_this_method": true, "net_moment_μB_per_formula_unit": 1.26, "dimensions_of_bonding": 3, "is_polar": false, "nearest_neighbours_Å": {"Co–Ni": 2.42, "Sc–Ni": 2.84}, "neighbours": {"Sc": "9 Ni (3 at 2.84 and 6 at 2.85 Å), 3 Co at 2.85 Å and 4 Sc (1 at 2.97 and 3 at 2.98 Å)", "Co": "6 Ni at 2.42 Å and 6 Sc at 2.85 Å [icosahedron]", "Ni": "2 Co at 2.42 Å, 4 Ni at 2.43 Å and 6 Sc (2 at 2.84 and 4 at 2.85 Å) [icosahedron]"}, "lowest_mixture_of_other_formulas": [{"formula": "ScNi2", "space_group": "Fd-3m", "share_of_atoms": 0.667, "formation_energy_eV_per_atom": -0.488, "structure_is_from": "the Materials Project"}, {"formula": "Sc2Co3Ni", "space_group": "R-3m", "share_of_atoms": 0.333, "formation_energy_eV_per_atom": -0.341, "structure_is_from": "Alexandria"}], "energy_above_that_mixture_meV_per_atom": 44}, "notes_on_the_results": {"notes": ["The relaxed crystal is itself among the listed phases, one from Alexandria."]}, "run_times": {"relaxation_and_ground_state": ["The learned potential PET-OMat, first guess at the structure, which DFT may not use (6 atoms): 8 s on 4 vCPUs (AMD EPYC).", "r²SCAN single point, 6 runs: from 8 s (6 atoms, 5×5×5 k-mesh, spin-polarised) to 31 s (6 atoms, 1,568 k-points, spin-polarised) on 4 vCPUs (AMD EPYC), summing to 1.7 min.", "r²SCAN single point, 6 runs (spin-polarised): from 14 s (24 atoms, 128 k-points, light settings) to 51 s (24 atoms, 392 k-points) on 16 vCPUs (AMD EPYC), summing to 2.7 min.", "r²SCAN relaxation, 3 runs (spin-polarised): from 11 s (6 atoms, 8×8×8 k-mesh, 5 steps) to 41 s (24 atoms, 128 k-points, 4 steps) on 16 vCPUs (AMD EPYC), summing to 83 s.", "r²SCAN single point with band energies (6 atoms, 1,568 k-points, bands at 288 k-points, spin-polarised): 17 s on 16 vCPUs (AMD EPYC).", "Together these used 77 vCPU-minutes."]}}